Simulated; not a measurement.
{"formula": "Sc3MgO", "space_group": "Cm", "property": "Bader charges", "method": {"name": "r²SCAN, with Bader's analysis of the density", "program": "our DFT code", "known_error": "In our tests on over 100 crystals, our DFT code's and VASP's mean charges of an element differed by 0.01 e in the median, and by about 0.3 e at most, in perchlorates, where our DFT code's match a calculation with all the electrons."}, "notes": ["Sites are numbered by element in the order of the structure's list, and are given only where an element's atoms differ by 0.05 e or more.", "A Bader charge is not an oxidation state: in a salt it's usually smaller, and in an alloy it also counts how the atoms share the space.", "Our own script averages the atoms' charges, and gives any maximum of the density on a bond between two like atoms of a non-metal or metalloid to those atoms.", "Electrons between the atoms, as in an electride, count as an atom's unless the density has a maximum there.", "The remaining notes are on the crystal's structure and ground state.", "r²SCAN can give a metal moments that are too large, or that the real one lacks, and can choose the wrong order."], "caution": "Some of these results are doubtful; see the notes after them.", "structure": {"cell": {"a": 10.6, "b": 6.417, "c": 5.928, "beta": 91.14}, "sites": [["Sc", "2a", 0, 0, 0], ["Sc", "2a", 0.2566, 0, 0.6934], ["Sc", "4b", 0.0053, 0.2416, 0.4837], ["Sc", "4b", 0.2609, 0.2532, 0.1989], ["Mg", "2a", 0.5077, 0, 0.0049], ["Mg", "2a", 0.7412, 0, 0.6885], ["O", "2a", 0.0632, 0, 0.6829], ["O", "2a", 0.8934, 0, 0.2998]], "relaxed_in": "r²SCAN", "starting_structure": "a calculated one from the Alexandria database"}, "values": {"mean_charges_e": {"Sc": 0.63, "Mg": null, "O": -1.53}, "charges_of_unlike_sites_e": {"Sc1": 0.61, "Sc2": -0.08, "Sc3": 1.01, "Sc4": 0.61, "O1": -1.49, "O2": -1.57}, "mean_basin_volumes_Å3": {"Sc": 20.8, "Mg": 20.8, "O": 13.3}, "electrons_outside_the_atoms_per_formula_unit": null}, "ground_state": {"method": "r²SCAN", "program": "our DFT code", "energy_above_hull_meV_per_atom": 86, "magnetic_order": "ferromagnetic", "kind_of_order_is_decided_in_this_method": false}, "notes_on_the_results": {"notes": ["The density has maxima away from the nuclei, whose 0.48 electrons per formula unit belong to no atom.", "Some are so faint that a small change of the density could remove them. Mg has +0.11 e with them and about −0.13 without, so its charge is not settled.", "The basins leave out 4% of the cell, where the density is under 0.001 electrons per bohr³ or belongs to no atom.", "The remaining notes are on the crystal's structure and ground state.", "The crystal lies 86 meV per atom above another structure of this formula, one from OQMD in space group Pm-3m.", "The magnetic order is undecided, since no order with opposed spins was tried."]}, "run_times": {"this_property": ["Our DFT code, r²SCAN single point with Bader charges (10 atoms, 448 k-points, spin-polarised): 2.7 min on 16 vCPUs (Intel Xeon)."]}}